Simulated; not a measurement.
{"formula": "CsBeF3", "space_group": "Pnma", "property": "spin–orbit splittings at the band edges", "method": {"name": "r²SCAN with spin–orbit coupling", "program": "dft", "known_error": "In our tests on 11 semiconductors with no atom heavier than tellurium, r²SCAN's split-off energies were typically 5% under the measured ones (in Carrier and Wei, arXiv:cond-mat/0403409), while its gaps are usually too narrow, and its spin splittings have had only one test against measurement (Sakano et al., arXiv:1205.3005)."}, "notes": ["The bands, and so the gap, were made self-consistent with spin–orbit coupling, with no atom moved.", "The crystal has an inversion, which with time reversal keeps every level twofold, so no band's spins are split.", "Coordinates of k are in the reciprocal axes of the conventional cell.", "The remaining notes are on the crystal's structure and ground state.", "The gap of a halide in r²SCAN is typically 25 to 35% too narrow, by our tests."], "structure": {"cell": {"a": 4.823, "b": 6.047, "c": 12.523}, "sites": [["Cs", "4c", 0.2337, 0.25, 0.105], ["Be", "4c", 0.319, 0.25, 0.8203], ["F", "4c", 0.1409, 0.25, 0.7135], ["F", "8d", 0.2368, 0.5392, 0.382]], "relaxed_in": "r²SCAN", "starting_structure": "a calculated one from the Materials Cloud three-dimensional crystals database, as copied in the data set Massive Atomic Diversity"}, "values": {"r²SCAN_gap_without_the_coupling_eV": 7.66, "r²SCAN_gap_with_the_coupling_eV": 7.65, "valence_top_at": "near k = (0, 0.46, 0)", "conduction_bottom_at": "Γ", "valence_spin_splitting_meV": 0, "valence_spin_splitting_coefficient_α_eV_Å": 0, "conduction_spin_splitting_meV": 0, "conduction_spin_splitting_coefficient_α_eV_Å": 0}, "ground_state": {"method": "r²SCAN", "program": "dft", "energy_above_hull_meV_per_atom": 0, "magnetic_order": "none"}, "notes_on_the_results": {"notes": ["Without the coupling, neither edge is a threefold level that lies clear of the other bands, so no split-off energy is given.", "The remaining notes are on the crystal's structure and ground state.", "The crystal's relaxation began in space group P2_12_12_1 with 20 atoms in the primitive cell, and ended within 0.03 Å of the higher symmetry of space group Pnma."]}, "run_times": {"this_property": ["r²SCAN+SOC single point with band energies (20 atoms, 24 k-points, with a search for the band edges over many further k-points): 27 s on 16 vCPUs (AMD EPYC)."]}}